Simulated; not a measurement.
{"material": "amorphous Ni₆₈Si₂₇Ta₅", "family": "amorphous metals", "design": {"base": "Ni", "second": "Ta", "second_percent": 5, "third": "Si", "third_percent": 27, "fourth": null, "fourth_percent": 0}, "nominal_atomic_percent": {"Ni": 68.0, "Si": 27.0, "Ta": 5.0}, "method": "One cell of this glass, which learned potentials quenched from the melt and DFT then relaxed. One cell's values scatter about the glass's. So fast a quench leaves more disorder than a real glass has, and the composition may really crystallise or unmix. VASP then calculated the cells in r²SCAN at one k-point, without spin. A cell counts as relaxed if no force is over 0.15 eV/Å. For the moduli, our DFT code relaxed the atoms of this cell further, to a tolerance of 0.01 eV/Å, in r²SCAN at one k-point, at VASP's volume and with spin treated as in VASP. Atoms moved by up to 0.93 Å, so the moduli are of a slightly different structure from the other values'. Our DFT code then relaxed the atoms again under each of six strains, at ±1%. A cell gives no moduli if an atom then moves by over 0.15 Å. One k-point is coarse for a metal, so a finer mesh could move the moduli either way. The moduli are Voigt's averages, an upper bound. Neighbours are counted within the mean of their solid-angle shells, and their means are over the atoms. The mean bond length is over all those pairs. The check against measurements used each kind of bond's median instead, and not this mean. The formation energy is from the elements' crystals and molecules, whose runs had their own cutoff and k-meshes, with no correction.", "check_against_measurements": {"summary": "Against measurements on amorphous metals, this method's mean error, and its root-mean-square error in a change, were: density 3% high and 9% (31 cases); Young's modulus 9% low and 17% (58 cases, and 2 with no value). Over amorphous materials of all sorts, they were 1% high and 2% for 50 bond lengths, and 1% high and 13% for 53 coordination numbers. No formation energy or thermal conductivity was compared. Magnetisations were compared almost only for alloys rich in Fe, Co and Ni. The spins start parallel, so a dilute alloy can keep a moment here and really be no ferromagnet, as Co₄₅Y₅₅ did, with 0.12 T. Moduli for which DFT relaxed the atoms under strain, as here, weren't compared with measurements. In those that were, a learned potential proposed how the atoms shift, which relaxes them less fully, and so gives stiffer values. So this record's method is probably further below measured moduli, on average, than that comparison shows.", "properties": {"density": {"bar": "missed, with an error in a change of 9%, against a bar of 5.5% and 80% for predicting no change", "least_change_taken_as_resolved": "10%"}, "Young's modulus": {"bar": "unchecked", "least_change_taken_as_resolved": "22%"}}}, "atoms_in_the_cell": {"Ni": 69, "Si": 27, "Ta": 6}, "density_g_per_cm3": 8.529, "youngs_modulus_gpa": 137.647, "mean_coordination": 12.137, "mean_bond_length_angstrom": 2.545, "formation_energy_ev_per_atom": -0.372, "bulk_modulus_gpa": 212.71, "shear_modulus_gpa": 49.437, "failures": [], "structure_from_the_learned_potential": {"cubic_cell_side_angstrom": 10.488, "positions_angstrom": {"Ni": [[9.278, 2.866, 7.605], [6.07, 7.214, 8.508], [7.948, 7.313, 10.06], [9.434, 2.787, 0.057], [3.321, 6.487, 2.277], [0.357, 6.204, 5.977], [4.387, 4.799, 0.342], [0.891, 2.772, 8.898], [2.313, 6.662, 10.465], [5.061, 4.097, 6.247], [0.235, 8.014, 3.535], [7.121, 3.719, 0.704], [2.73, 0.479, 5.017], [0.009, 3.653, 2.335], [6.148, 8.235, 5.874], [7.951, 1.59, 4.665], [1.925, 8.117, 6.017], [3.396, 8.857, 1.271], [0.374, 0.297, 0.254], [1.453, 2.024, 3.437], [3.321, 3.144, 7.641], [6.733, 0.643, 8.665], [8.853, 4.923, 9.399], [1.775, 1.464, 7.04], [2.893, 9.892, 7.536], [0.772, 3.647, 6.489], [2.697, 8.634, 3.771], [5.221, 8.872, 3.407], [9.683, 7.213, 8.004], [4.603, 5.255, 8.386], [9.519, 9.428, 1.789], [5.272, 0.162, 1.584], [0.794, 4.505, 0.168], [9.183, 0.81, 9.062], [4.069, 2.217, 3.34], [1.272, 4.433, 4.248], [6.743, 2.435, 6.958], [0.866, 6.006, 2.134], [8.054, 3.802, 3.098], [8.114, 3.978, 5.566], [5.43, 3.047, 9.211], [3.786, 4.695, 4.199], [5.221, 7.07, 0.593], [7.096, 1.357, 0.366], [10.39, 1.3, 5.691], [7.146, 5.894, 1.817], [3.135, 2.699, 10.086], [0.765, 5.346, 8.371], [8.022, 6.621, 6.129], [6.568, 2.005, 2.576], [4.169, 7.015, 4.844], [9.238, 7.144, 1.718], [2.858, 1.033, 1.214], [6.174, 9.205, 10.183], [9.53, 10.315, 3.946], [7.024, 4.772, 7.75], [7.363, 10.121, 2.779], [9.7, 8.411, 5.815], [4.198, 0.183, 9.804], [5.246, 9.429, 7.889], [1.936, 9.089, 9.745], [4.63, 1.796, 5.722], [5.434, 4.241, 2.492], [1.219, 10.235, 2.578], [3.87, 7.512, 7.362], [6.386, 0.169, 6.221], [7.607, 7.649, 3.705], [6.495, 5.479, 4.493], [9.972, 8.751, 9.864]], "Si": [[4.129, 9.223, 5.675], [3.529, 10.47, 2.969], [5.634, 6.181, 6.506], [1.6, 7.475, 8.167], [2.673, 2.885, 5.282], [9.879, 3.052, 4.426], [9.094, 4.895, 1.232], [1.076, 8.288, 1.324], [1.923, 6.52, 4.147], [8.497, 0.852, 6.852], [2.666, 4.661, 9.273], [5.381, 6.618, 2.952], [2.06, 0.846, 9.248], [8.226, 9.958, 0.104], [7.002, 8.226, 1.587], [4.066, 8.287, 9.531], [10.33, 6.555, 10.207], [4.69, 1.238, 7.861], [7.658, 2.793, 9.099], [0.888, 9.8, 4.925], [4.91, 2.429, 1.003], [9.313, 5.064, 7.123], [7.832, 9.446, 5.035], [1.042, 2.266, 0.858], [5.733, 0.585, 4.084], [6.49, 5.465, 9.916], [6.134, 3.196, 4.479]], "Ta": [[0.279, 9.865, 7.651], [2.745, 5.403, 6.497], [9.364, 5.797, 3.957], [9.112, 1.464, 2.142], [7.847, 8.941, 7.908], [2.644, 4.021, 2.023]]}}, "structure_relaxed_by_dft": {"cubic_cell_side_angstrom": 10.469, "positions_angstrom": {"Ni": [[9.197, 2.913, 7.548], [6.073, 7.204, 8.537], [7.92, 7.281, 10.063], [9.431, 2.777, 0.037], [3.345, 6.4, 2.229], [0.364, 6.305, 5.959], [4.368, 4.79, 0.323], [0.78, 2.47, 8.843], [2.272, 6.669, 10.403], [5.074, 4.188, 6.233], [0.184, 8.024, 3.633], [7.09, 3.681, 0.69], [2.982, 0.414, 4.936], [10.462, 3.627, 2.374], [6.173, 8.228, 5.711], [7.837, 1.622, 4.653], [1.962, 8.14, 6.001], [3.424, 8.711, 1.27], [0.241, 0.374, 0.11], [1.315, 1.908, 3.554], [3.325, 3.167, 7.615], [6.651, 0.675, 8.557], [8.838, 4.926, 9.367], [2.039, 1.306, 6.973], [2.907, 9.684, 7.726], [0.91, 3.582, 6.681], [2.646, 8.598, 3.744], [5.173, 8.81, 3.361], [9.695, 7.238, 8.017], [4.653, 5.223, 8.358], [9.459, 9.424, 1.842], [5.324, 0.06, 1.59], [0.836, 4.395, 0.126], [9.027, 0.895, 8.988], [4.001, 2.166, 3.244], [1.2, 4.385, 4.354], [6.685, 2.472, 6.921], [0.845, 5.952, 2.121], [7.995, 3.791, 3.076], [8.091, 3.977, 5.544], [5.336, 2.989, 9.182], [3.754, 4.632, 4.199], [5.262, 7.055, 0.543], [6.967, 1.34, 0.28], [10.416, 1.369, 5.839], [7.152, 5.889, 1.761], [2.977, 2.786, 10.124], [0.777, 5.404, 8.373], [8.107, 6.737, 6.104], [6.482, 1.99, 2.55], [4.149, 6.952, 4.819], [9.238, 7.127, 1.709], [2.885, 0.987, 1.121], [6.219, 9.2, 10.129], [9.59, 0.0, 3.99], [7.063, 4.799, 7.686], [7.351, 10.115, 2.943], [9.834, 8.605, 5.968], [4.364, 0.307, 9.775], [5.272, 9.366, 7.825], [1.871, 9.093, 9.885], [4.654, 1.939, 5.634], [5.405, 4.251, 2.482], [1.196, 10.213, 2.441], [3.878, 7.437, 7.386], [6.341, 0.171, 6.132], [7.649, 7.649, 3.662], [6.516, 5.562, 4.512], [9.919, 8.68, 9.919]], "Si": [[4.136, 9.11, 5.727], [3.491, 10.367, 2.84], [5.692, 6.249, 6.521], [1.601, 7.545, 8.179], [2.627, 2.839, 5.245], [9.788, 2.969, 4.413], [9.087, 4.851, 1.234], [1.081, 8.17, 1.434], [1.914, 6.461, 4.099], [8.417, 0.88, 6.795], [2.691, 4.714, 9.211], [5.399, 6.602, 2.916], [2.2, 0.812, 9.271], [8.245, 10.0, 0.105], [6.976, 8.275, 1.599], [4.058, 8.334, 9.52], [10.333, 6.498, 10.229], [4.582, 1.155, 7.697], [7.586, 2.843, 9.073], [1.006, 9.93, 4.923], [4.861, 2.404, 0.941], [9.344, 5.09, 7.064], [7.955, 9.388, 5.074], [1.018, 2.179, 1.006], [5.593, 0.561, 4.051], [6.487, 5.412, 9.886], [6.099, 3.274, 4.443]], "Ta": [[0.296, 10.024, 7.812], [2.738, 5.404, 6.49], [9.352, 5.754, 3.972], [8.969, 1.49, 2.093], [7.826, 8.943, 7.912], [2.622, 3.994, 2.047]]}}, "run_times": ["melt and quench on the learned potential PET-MAD-S 1.6, 6 runs (98 to 102 atoms): 5,071 to 9,513 s each on 4 vCPUs (AMD EPYC, Intel Xeon).", "tight r²SCAN relaxation in our DFT code, 6 runs (98 to 102 atoms): 22 to 109 s each on 16 vCPUs (AMD EPYC).", "r²SCAN relaxations in our DFT code at a strain of each sign, 26 runs (98 to 102 atoms): 39 to 132 s each on 16 vCPUs (AMD EPYC, Intel Xeon)."]}